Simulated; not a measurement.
{"formula": "Au4SnSb", "space_group": "P1", "property": "electric field gradients and quadrupole couplings", "method": {"name": "r²SCAN", "program": "dft", "known_error": "These runs use's own PAW data, which differ from the ground state's."}, "notes": ["The gradients are for atoms at rest. Vzz is the tensor's principal value of largest size. A coupling is the size of eQVzz/h, for the isotope's tabulated quadrupole moment Q (Stone, IAEA, INDC(NDS)-0833, 2021). A site's number counts its element's sites in the structure's order.", "Spin–orbit coupling is left out, which can move the gradients at and beside Au, Sn and Sb. In our tests it moved some heavy elements' by next to nothing, and Bi's in Bi₂Se₃ by over half."], "caution": "Some of these results are doubtful; see the notes after them.", "structure": {"cell": {"a": 4.187, "b": 4.838, "c": 7.67, "alpha": 77.93, "beta": 74.06, "gamma": 64.4}, "sites": [["Au", "1a", 0, 0, 0], ["Au", "1a", 0.0482, 0.2857, 0.6206], ["Au", "1a", 0.4138, 0.6889, 0.4888], ["Au", "1a", 0.6456, 0.5892, 0.1182], ["Sn", "1a", 0.2704, 0.2158, 0.2412], ["Sb", "1a", 0.6963, 0.8612, 0.7465]], "relaxed_in": "r²SCAN", "starting_structure": "a calculated one from the Alexandria database"}, "values": {"sites": {"Au1": {"Vzz_1e21_V_per_m2": -6.09, "asymmetry": 0.88, "Vzz_axis": "towards a neighbouring Au", "isotope": "197Au", "quadrupole_coupling_size_MHz": 80.6, "highest_NQR_line_MHz": 45.2}, "Au2": {"Vzz_1e21_V_per_m2": -8.85, "asymmetry": 0.21, "Vzz_axis": "at 18° to its shortest bond (to Sb)", "isotope": "197Au", "quadrupole_coupling_size_MHz": 117, "highest_NQR_line_MHz": 58.9}, "Au3": {"Vzz_1e21_V_per_m2": -2.85, "asymmetry": 0.83, "Vzz_axis": "at 22° to its shortest bond (to Sn)", "isotope": "197Au", "quadrupole_coupling_size_MHz": 37.7, "highest_NQR_line_MHz": 20.9}, "Au4": {"Vzz_1e21_V_per_m2": -4.57, "asymmetry": 0.33, "Vzz_axis": "at 54° to its shortest bond (to Sn)", "isotope": "197Au", "quadrupole_coupling_size_MHz": 60.5, "highest_NQR_line_MHz": 30.8}, "Sn": {"Vzz_1e21_V_per_m2": -6.58, "asymmetry": 0.93}, "Sb": {"Vzz_1e21_V_per_m2": -8.15, "asymmetry": 0.1, "isotope": "121Sb", "quadrupole_coupling_size_MHz": 107, "highest_NQR_line_MHz": 32.0}}}, "ground_state": {"method": "r²SCAN", "program": "dft", "energy_above_hull_meV_per_atom": 49, "magnetic_order": "none"}, "notes_on_the_results": {"notes": ["By Löwdin's projections in the DFT code, Au1's d orbitals hold 9.71 electrons, and dxy + dx²−y² − (dxz + dyz)/2 − dz² is −0.03, with z along the axis of Vzz; Au2's d orbitals hold 9.67 electrons, and dxy + dx²−y² − (dxz + dyz)/2 − dz² is +0.04, with z along the axis of Vzz; Au4's d orbitals hold 9.66 electrons, and dxy + dx²−y² − (dxz + dyz)/2 − dz² is +0.02, with z along the axis of Vzz. These counts move charge from anions to cations, so they compare only between sites with like neighbours, and to about 0.03 electron. A positive imbalance makes Vzz more positive, but uneven p orbitals, which aren't counted, often outweigh it.", "The gradient at Au1, Au2, Au3 and Au4 is less sure than the known error says. Those of linear gold(I) were 11 to 38% too small, and those of square-planar gold(III) up to 1.9 mm/s off, most of all where the measured one is near zero.", "At Sn and Sb, a coarser mesh of k-points may change the gradient by up to a quarter, or by 0.04 × 10²¹ V/m² where it is small.", "Where the asymmetry is near 1, Vzz's sign and axis say little.", "The remaining notes are on the crystal's structure and ground state.", "The crystal's structure is within 0.1 Å of space group Cm."]}, "run_times": {"this_property": ["r²SCAN single point with electric field gradients (6 atoms, 3,240 k-points): 91 s on 16 vCPUs (Intel Xeon).", "r²SCAN single point with electric field gradients on a coarser k-mesh as a check (6 atoms, 1,470 k-points): 70 s on 16 vCPUs (Intel Xeon).", "r²SCAN single point (6 atoms, 720 k-points): 37 s on 16 vCPUs (AMD EPYC).", "Together these used 53 vCPU-minutes."]}}